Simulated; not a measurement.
{"stack_from_the_bottom_up": "TiSi(010) | about 7.5 F atoms per nm² | TiSi(010)", "subject": "The electrical resistance and the adhesion of a join that holds foreign atoms, such as an etch, a precursor or the air leaves, as at the floor of a via in a chip's wiring.", "series": ["Conductors on both sides of about 7.5 F atoms per nm² (what changes is the conductor)", "About 7.5 foreign atoms per nm² between two crystals of TiSi(010) (what changes is their element)"], "method": {"structure": "Plane-wave PAW r²SCAN in our DFT code, at 0 K, with a smooth cutoff centred on 570 eV and no spin–orbit coupling. The slab has 117 atoms and 65 Å², with vacuum beyond it and a dipole correction. Its crystals share one plane lattice, at which each bulk was relaxed along the normal. Each lead's outer planes keep that bulk's spacing, and the upper ones move as one block. The rest was relaxed with 14 k-points in the plane and 0.2 eV of Gaussian smearing, without spin.", "search": "The learned potentials PET-MAD-XS and PET-MAD proposed forms, in 1,395 relaxations and short anneals. Those varied each crystal's translation and twin, the foreign atoms' places, those of a compound's unlike atoms, and the number of each lead's atoms at its face (by whole formula units), which come from or go to its bulk. 4 of 4 independent searches ended within 0.01 J/m² of PET-MAD's lowest. r²SCAN relaxed 12 forms, and the lowest that kept both leads' crystals whole is given. The faces, their orientation and the repeat were chosen, and the foreign atoms were kept at the join and from forming a gas's molecules, so their loss wasn't tried.", "resistance": "Landauer transmission at zero bias between two semi-infinite perfect crystals, from plane-wave PAW DFT in our DFT code, in r²SCAN, PBEsol and LAK (the meta-GGA of Lebeda, Aschebrock and Kümmel), all on one structure. The junction's potential comes from a slab of 197 atoms, with about 15 Å or more of each crystal, k-points that span 38 Å or more, a Gaussian smearing of 0.1 eV and no search for lower electronic states. Each crystal's potential comes from a bulk run of its own. The plane waves fade out smoothly around 570 eV in r²SCAN, 510 eV in PBEsol and 570 eV in LAK. The conductance per area, G, is averaged over the electrons' energies at 300 K, with the atoms at rest, and is summed over 1,382 inequivalent k-points in r²SCAN, which the program refined. With G₁ and G₂ the perfect crystals' ballistic conductances, the specific resistance is 1/G − (1/G₁ + 1/G₂)/2, a formula that takes the arriving electrons' directions to be randomised. 1 fΩ m² is 10⁻¹⁵ Ω m².", "adhesion": "The work of separation is the least that was found for a cut at the join, with the foreign atoms free to take any place on either face, so a fast crack may need more. The leads' atoms only relax after each such move, though that can rebuild a face. None comes from or goes to the bulk on parting, so the faces keep any vacancies of the join. The potentials relaxed 691 partings, and r²SCAN their best 6. Those came from two independent searches, whose works agreed within 0.01 J/m². They tried other places for the foreign atoms only in cuts that ran among them or within about a plane of the nearest, though then from any depth, and only relaxed the other cuts. Each half keeps the stack's plane lattice, and was shaken and relaxed by r²SCAN, with no other search for reconstructions. The energies are single points with 30 k-points and 0.15 eV of smearing, extrapolated to none, each with a search for lower electronic states, which tries other magnetic orders in r²SCAN only. PBEsol and RPBE use r²SCAN's structures, scaled evenly to their own mean volume of the two leads."}, "checks_and_errors": {"resistance": "This method missed its lab check. On sharp joins of 27 pairs of elemental metals, the main method differed from the resistances measured in cold, mostly sputtered multilayers by a factor of 1.8 on average, with 16 too high, and several off by over threefold. A magnet counted by a quarter of the sum of its two spins' resistances. Without the 4 pairs that mix most in those samples the mean factor was 1.6. Where two pairs' measurements differ by over 75%, it ordered them rightly 83% of the time. Through a layer of h-BN it was many orders of magnitude under the one measurement, whose transferred sheet may not have been in clean contact. We found no usable measurement for a conducting liner, a residue or a compound's join. As a second code, SIESTA with TBtrans repeated 88 of our smaller junctions in PBEsol, on the same structures and by the same formula. Of those, 53 had a liner or residue, and 81 were drawn at random. It gave no result on 2 more. It hadn't finished 2 more. Our DFT code's whole resistance differed from SIESTA's by a median 1.9%, and by at most 17%.", "adhesion": "Works of adhesion missed our lab check, on 12 similar pairs, nearly all with Cu. Clean cells at 0 K differed from the measurements, most of which were made hot, by 99% of their size on average (10 too high).", "our_tests_of_these_stacks": "In 12 stacks, longer leads with refined k-points moved the resistance by under 4%, but by 9% through graphene. In eight, denser k-points moved the work by under 1%. The structure is far less sure. Nearly tied forms have differed twofold in resistance. In ten such joins a repeat of 1.6 to 2 times the area, with nearly the same amount, changed the resistance by a median 11% and by up to 33%. It changed the work by a median 11% and by up to 43%, except that the weakest join's doubled. Those changes include any misses of the searches. In 12 drawn at random, a search of twice the effort from another seed ended over 0.01 J/m² lower twice and higher twice, by up to 0.09 J/m² (about 4% of a typical work). ", "limits": "A join with foreign atoms is in the lowest form that was found with the conductors' faces free to rearrange, and not as a process would leave it. Leads of one conductor are aligned or twinned, so their clean join has no ordinary grain boundary and little or no resistance, whereas two conductors' has its own. The repeat is too small for wide islands. Semilocal functionals can make an oxide or a halide conduct too well."}, "layers_in_r²SCAN": {"lower TiSi": {"crystal": "FeB type", "axes_of_its_indices_A": [6.5, 3.6, 5.0], "surface_cells": 2, "principal_strains_in_the_plane_percent": [0.0, 0.0], "strain_along_the_normal_percent": 0.0}, "F": {"atoms": {"F": 5}, "atoms_per_nm2": 7.7, "range_of_their_heights_A": 1.56}, "upper TiSi": {"crystal": "FeB type", "axes_of_its_indices_A": [6.5, 3.6, 5.0], "surface_cells": 2, "principal_strains_in_the_plane_percent": [0.0, 0.0], "strain_along_the_normal_percent": 0.0, "least_angle_between_its_closest_rows_and_those_of_the_crystal_below_deg": 0}, "the_conductor's_atoms_at_the_join_beyond_two_perfect_faces": 0}, "resistance": {"by_method": {"r²SCAN": {"specific_resistance_fOhm_m2": 6.39, "conductance_per_fOhm_m2": 0.09624, "perfect_crystal's_ballistic_conductance_per_fOhm_m2": 0.25, "percent_of_channels_reflected": 61.5, "program's_estimate_of_the_k_sum's_error_in_the_conductance_percent": 0.9}, "PBEsol": {"specific_resistance_fOhm_m2": 6.08, "conductance_per_fOhm_m2": 0.1005, "perfect_crystal's_ballistic_conductance_per_fOhm_m2": 0.259, "percent_of_channels_reflected": 61.1, "program's_estimate_of_the_k_sum's_error_in_the_conductance_percent": 0.9}, "LAK": {"specific_resistance_fOhm_m2": 6.48, "conductance_per_fOhm_m2": 0.09488, "perfect_crystal's_ballistic_conductance_per_fOhm_m2": 0.247, "percent_of_channels_reflected": 61.5, "program's_estimate_of_the_k_sum's_error_in_the_conductance_percent": 0.8}}, "range_across_methods_as_percent_of_their_mean": 6.4, "what_it_adds_to_a_via_of_10_by_10_nm_in_r²SCAN_ohm": 63.9}, "adhesion": {"the weakest cut": {"work_of_separation_J_m2": {"r²SCAN": 1.28, "PBEsol": 1.52, "RPBE": 0.73}, "F_atoms_on_each_half": {"lower": 0, "upper": 5}, "outer_layers_of_each_relaxed_half_ending_at_its_face": {"lower": "4 Si + 4 Ti / 4 Si + 4 Ti / 2 Si", "upper": "4 Si + 4 Ti / 4 Ti + 2 F + 2 Si / 2 F / 1 F"}, "work_functions_of_the_parted_faces_in_r²SCAN_eV": {"lower half": 4.39, "upper half": 4.93}}}, "other_low_forms": [{"r²SCAN_energy_over_the_given_form_J_m2": 0.031, "the_conductor's_atoms_at_the_join_beyond_two_perfect_faces": 4, "r²SCAN_specific_resistance_fOhm_m2": 9.16}, {"r²SCAN_energy_over_the_given_form_J_m2": 0.039, "the_conductor's_atoms_at_the_join_beyond_two_perfect_faces": -2, "r²SCAN_specific_resistance_fOhm_m2": 7.51}], "with_copper_for_comparison": {"Cu(111) | about 7.5 F atoms per nm² | Cu(111)": {"specific_resistance_fOhm_m2": {"r²SCAN": 1.11, "PBEsol": 1.05, "LAK": 1.14}, "work_of_separation_J_m2": {"r²SCAN": 1.47, "PBEsol": 1.47, "RPBE": 0.62}, "notes": ["On parting, 1 Cu of the leads moved by over 1 Å (up to 2.7), and the work includes whatever that rebuilding gains."]}}, "bonds_and_charges_in_r²SCAN": {"F": {"its_atoms": {"F": {"atoms": 5, "mean_bader_charge_e": -0.79, "mean_hirshfeld_moment_muB": 0.0}}, "their_neighbours": {"F-F": {"shortest_A": 2.44}, "F-Si": {"shortest_A": 2.6}, "F-Ti": {"shortest_A": 1.95, "within_2.42_A": {"for_each_atom": 2.6, "mean_A": 2.06}}}, "the_leads'_atoms_within_its_range_of_heights": {"Ti": {"atoms": 4, "mean_bader_charge_e": 1.45, "mean_hirshfeld_moment_muB": 0.0}, "Si": {"atoms": 2, "mean_bader_charge_e": -1.03, "mean_hirshfeld_moment_muB": 0.0}}, "the_leads'_atoms_that_it_touches_beyond_that_range": {"Ti": {"atoms": 5, "mean_bader_charge_e": 1.4, "mean_hirshfeld_moment_muB": 0.0}}}, "the leads' deeper relaxed planes": {"lower TiSi": {"Si": {"atoms": 12, "mean_bader_charge_e": -1.27, "mean_hirshfeld_moment_muB": 0.0}, "Ti": {"atoms": 12, "mean_bader_charge_e": 1.26, "mean_hirshfeld_moment_muB": 0.0}}, "upper TiSi": {"Ti": {"atoms": 10, "mean_bader_charge_e": 1.26, "mean_hirshfeld_moment_muB": 0.0}, "Si": {"atoms": 12, "mean_bader_charge_e": -1.28, "mean_hirshfeld_moment_muB": 0.0}}}, "net_bader_charge_e_per_nm2": {"F": -6.1}}, "notes": ["From the bottom up, the repeat's layers of atoms around the F are 4 Si + 4 Ti / 4 Si + 4 Ti / 3 F + 2 Si (over 0.6 Å) / 4 Ti + 2 F + 2 Si (over 0.7 Å) / 4 Si + 4 Ti / 4 Si + 4 Ti, with 1.8, 1.5, 1.2, 1.8 and 1.8 Å between their mean heights. The plane there that the fewest bonds between the leads' atoms cross has 54% as many as in the lower crystal, counting a bond as fading from 2.64 to 2.95 Å.", "r²SCAN found moments of up to 0.4 μB in the stack, 0.4 μB in the lower half and 0.4 μB in the upper half, counting the slab's far faces. The other methods' single points lost them, so those moments may be an artefact of r²SCAN."], "structure": {"about": "The relaxed slab. Its first 24 atoms and its next 24 are perfect crystal, which the lower and the upper lead continue.", "cell_A": [[8.1992, 0.0, 0.0], [2.1266, 7.9186, 0.0], [0.0, 0.0, 40.0]], "atoms_A": [["Si", 1.396, 1.174, 10.131], ["Si", 6.559, 5.133, 10.131], ["Si", 6.375, 0.028, 10.131], ["Si", 3.339, 3.987, 10.131], ["Ti", 4.41, 6.526, 10.131], ["Ti", 7.446, 2.566, 10.131], ["Ti", 9.289, 5.51, 10.131], ["Ti", 4.126, 1.55, 10.131], ["Si", 7.892, 4.336, 8.316], ["Si", 2.729, 0.376, 8.316], ["Si", 2.914, 5.482, 8.316], ["Si", 5.95, 1.522, 8.316], ["Ti", 7.005, 6.903, 8.316], ["Ti", 1.843, 2.943, 8.316], ["Ti", 0.0, 0.0, 8.316], ["Ti", 5.163, 3.959, 8.316], ["Si", 1.396, 1.174, 6.5], ["Si", 6.559, 5.133, 6.5], ["Si", 6.375, 0.028, 6.5], ["Si", 3.339, 3.987, 6.5], ["Ti", 4.41, 6.526, 6.5], ["Ti", 7.446, 2.566, 6.5], ["Ti", 9.289, 5.51, 6.5], ["Ti", 4.126, 1.55, 6.5], ["Ti", 2.668, 5.11, 27.308], ["Ti", 5.704, 1.15, 27.308], ["Ti", 7.547, 4.093, 27.308], ["Ti", 2.384, 0.134, 27.308], ["Si", 3.455, 2.673, 27.308], ["Si", 8.618, 6.632, 27.308], ["Si", 8.433, 1.526, 27.308], ["Si", 5.397, 5.486, 27.308], ["Ti", 1.631, 2.7, 29.124], ["Ti", 6.793, 6.66, 29.124], ["Ti", 4.951, 3.717, 29.124], ["Ti", 10.114, 7.676, 29.124], ["Si", 9.043, 5.137, 29.124], ["Si", 3.88, 1.178, 29.124], ["Si", 4.064, 6.284, 29.124], ["Si", 7.1, 2.324, 29.124], ["Ti", 2.668, 5.11, 30.939], ["Ti", 5.704, 1.15, 30.939], ["Ti", 7.547, 4.093, 30.939], ["Ti", 2.384, 0.134, 30.939], ["Si", 3.455, 2.673, 30.939], ["Si", 8.618, 6.632, 30.939], ["Si", 8.433, 1.526, 30.939], ["Si", 5.397, 5.486, 30.939], ["Si", 1.484, 1.109, 17.439], ["Si", 6.688, 5.11, 17.363], ["Si", 2.308, 7.411, 18.712], ["Si", 3.431, 4.162, 17.479], ["Ti", 4.406, 6.55, 17.388], ["Ti", 7.432, 2.514, 17.484], ["Ti", 9.24, 5.514, 17.424], ["Ti", 4.064, 1.634, 17.24], ["Si", 7.884, 4.307, 15.555], ["Si", 2.725, 0.349, 15.549], ["Si", 2.886, 5.462, 15.571], ["Si", 5.984, 1.529, 15.587], ["Ti", 7.04, 6.916, 15.553], ["Ti", 1.864, 2.952, 15.604], ["Ti", 8.19, 0.001, 15.673], ["Ti", 5.188, 3.974, 15.561], ["Si", 1.385, 1.171, 13.776], ["Si", 6.57, 5.141, 13.748], ["Si", 6.402, 0.044, 13.767], ["Si", 3.342, 3.985, 13.763], ["Ti", 4.401, 6.514, 13.757], ["Ti", 7.437, 2.566, 13.748], ["Ti", 9.28, 5.512, 13.751], ["Ti", 4.127, 1.545, 13.758], ["Si", 7.889, 4.336, 11.942], ["Si", 2.721, 0.378, 11.95], ["Si", 2.912, 5.473, 11.948], ["Si", 5.952, 1.516, 11.944], ["Ti", 7.009, 6.913, 11.953], ["Ti", 1.841, 2.945, 11.96], ["Ti", 0.006, -0.006, 11.956], ["Ti", 5.169, 3.954, 11.951], ["Ti", 2.667, 5.156, 19.919], ["Ti", 5.827, 1.148, 20.043], ["Ti", 7.653, 4.096, 19.892], ["Ti", 2.338, 0.15, 20.007], ["Si", 1.548, 3.202, 18.553], ["Si", 8.544, 6.569, 19.868], ["Si", 8.441, 1.602, 19.962], ["Si", 6.203, 0.051, 17.523], ["Ti", 1.634, 2.67, 21.822], ["Ti", 6.749, 6.55, 21.81], ["Ti", 4.978, 3.739, 21.916], ["Ti", 10.029, 7.702, 21.799], ["Si", 9.088, 5.153, 21.8], ["Si", 3.865, 1.146, 21.874], ["Si", 4.023, 6.385, 21.86], ["Si", 7.142, 2.34, 21.86], ["Ti", 2.67, 5.118, 23.671], ["Ti", 5.706, 1.158, 23.682], ["Ti", 7.566, 4.1, 23.682], ["Ti", 2.38, 0.138, 23.734], ["Si", 3.437, 2.654, 23.658], ["Si", 8.597, 6.616, 23.64], ["Si", 8.435, 1.524, 23.665], ["Si", 5.375, 5.51, 23.684], ["Ti", 1.629, 2.703, 25.483], ["Ti", 6.79, 6.664, 25.481], ["Ti", 4.947, 3.711, 25.472], ["Ti", 10.1, 7.674, 25.476], ["Si", 9.044, 5.151, 25.485], ["Si", 3.886, 1.187, 25.504], ["Si", 4.053, 6.282, 25.505], ["Si", 7.106, 2.327, 25.49], ["F", 5.985, 2.944, 18.98], ["F", 6.011, 4.996, 20.527], ["F", 5.561, 6.822, 18.97], ["F", 3.978, 1.345, 19.186], ["F", 3.941, 3.679, 20.27]]}, "run_times": ["r²SCAN relaxation of a bulk crystal, in our DFT code (8 atoms): 51 s on 16 vCPUs (Intel Xeon).", "r²SCAN relaxation of the bulk crystals on their common plane lattice, in our DFT code (8 atoms): 46 s on 16 vCPUs (AMD EPYC).", "search for the stack's forms with the learned potentials PET-MAD-XS and PET-MAD, 4 runs (117 atoms): 1,963 to 3,050 s each on 16 vCPUs (AMD EPYC, Intel Xeon).", "r²SCAN relaxation of the stack, in our DFT code, 12 runs (115 to 123 atoms): 306 to 2,250 s each on 16 vCPUs (AMD EPYC, Intel Xeon).", "r²SCAN single point of a strained bulk crystal, in our DFT code (8 atoms): 180 s on 16 vCPUs (Intel Xeon).", "r²SCAN single point, in our DFT code, 3 runs (115 to 121 atoms): 1,717 to 5,083 s each on 32 vCPUs (AMD EPYC, Intel Xeon).", "search for the weakest cut with the learned potentials PET-MAD-XS and PET-MAD, 2 runs (117 atoms): 258 to 268 s each on 16 vCPUs (AMD EPYC, Intel Xeon).", "r²SCAN relaxation of one of the parted halves, in our DFT code, 12 runs (57 to 60 atoms): 92 to 369 s each on 16 vCPUs (AMD EPYC, Intel Xeon, Intel Xeon 6975P-C).", "r²SCAN single point, in our DFT code, 2 runs (58 to 59 atoms): 4,030 to 4,492 s each on 16 vCPUs (Intel Xeon).", "PBEsol relaxation of a bulk crystal, in our DFT code (8 atoms): 23 s on 16 vCPUs (AMD EPYC).", "PBEsol single point, in our DFT code, 2 runs (58 to 59 atoms): 383 to 407 s each on 16 vCPUs (AMD EPYC, Intel Xeon).", "RPBE relaxation of a bulk crystal, in our DFT code (8 atoms): 33 s on 16 vCPUs (AMD EPYC).", "RPBE single point, in our DFT code, 2 runs (58 to 59 atoms): 474 to 650 s each on 16 vCPUs (AMD EPYC).", "PBEsol single point, in our DFT code (117 atoms): 28 s on one H100.", "RPBE single point, in our DFT code (117 atoms): 40 s on one H100.", "r²SCAN transmission in our DFT code, 6 runs (195 to 201 atoms): 94 to 945 s each on one H100.", "PBEsol transmission in our DFT code, 2 runs (197 atoms): 107 to 739 s each on one H100.", "LAK transmission in our DFT code, 2 runs (197 atoms): 105 to 886 s each on one H100."]}